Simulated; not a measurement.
{"formula": "Y2Pd4InGe3", "space_group": "P-4m2", "property": "relaxed structure and formation energy", "method": {"name": "r²SCAN", "program": "dft", "known_error": "On alloys and other crystals with few anions or none in our tests, it missed measured formation enthalpies by 0.05 eV per atom and volumes by 1.5% on average. Its competing phases and elements may have used any of our builds. Put on one zero, their energies agreed within 0.13 meV per atom in nine of ten, but about one magnetic run in fifty ended in another state."}, "notes": ["A learned potential took the relaxation's first steps, and DFT finished it. No distortion of lower symmetry was looked for, except any that an order of spins or orbitals brings, so the crystal may be unstable against one.", "The hull is built from a list of measured and predicted phases of these elements, in the same method. Most of those were relaxed by a learned potential and then loosely by DFT, which in a few left the potential's cell as it was.", "In our tests the cohesive energies of 22 transition metals missed by 0.4 eV per atom on average, and a compound carries its elements' errors in proportion.", "The states at the Fermi level are averaged over about 0.1 eV.", "A label such as Pd1 counts that element's sites, in the structure's order.", "Our list of phases has no other structure of this formula, so none was compared."], "values": {"formation_energy_eV_per_atom": -0.793, "energy_above_hull_meV_per_atom": 57, "cohesive_energy_eV_per_atom": 4.66, "band_gap_eV": 0.0, "states_at_fermi_level_per_eV_per_atom": 0.49, "unenhanced_sommerfeld_coefficient_mJ_per_K2_per_mol_of_atoms": 1.15, "density_g_per_cm3": 8.19, "volume_Å3_per_atom": 18.97, "magnetic_order": "none", "dimensions_of_bonding": 3, "is_polar": false, "nearest_neighbours_Å": {"Pd–Ge": 2.4, "Pd–In": 2.64, "Y–Ge": 3.19}, "neighbours": {"Y": "6 Ge (4 at 3.19 and 2 at 3.52 Å), 8 Pd (4 at 3.21 and 4 at 3.31 Å) and 2 In at 3.52 Å [1 more Ge at 3.94 Å]", "Pd1 and Pd2": "4 Ge at 2.51 Å, 4 Pd at 2.97 Å and 4 Y at 3.31 Å", "Pd3": "3 Ge (1 at 2.40 and 2 at 2.64 Å), 2 In at 2.64 Å and 4 Y at 3.21 Å", "In": "4 Pd at 2.64 Å, 4 Ge at 2.97 Å and 4 Y at 3.52 Å [distorted cuboctahedron]", "Ge1": "4 Pd at 2.64 Å, 4 In at 2.97 Å and 4 Y at 3.52 Å [distorted cuboctahedron]", "Ge2": "5 Pd (1 at 2.40 and 4 at 2.51 Å) and 4 Y at 3.19 Å"}, "lowest_mixture_of_other_formulas": [{"formula": "Y3Pd4Ge4", "space_group": "Immm", "share_of_atoms": 0.55, "formation_energy_eV_per_atom": -0.957, "structure_is_by_analogy": true}, {"formula": "YPd2Ge2", "space_group": "I4/mmm", "share_of_atoms": 0.25, "formation_energy_eV_per_atom": -0.837, "structure_is_by_analogy": true}, {"formula": "Pd13In9", "space_group": "P-3m1", "share_of_atoms": 0.105, "formation_energy_eV_per_atom": -0.588, "structure_is_by_analogy": true}, {"formula": "Pd2In3", "space_group": "P-3m1", "share_of_atoms": 0.095, "formation_energy_eV_per_atom": -0.556, "structure_is_from": "the Materials Project"}], "energy_above_that_mixture_meV_per_atom": 57}, "structure": {"cell": {"a": 4.195, "c": 10.782}, "sites": [["Y", "2g", 0, 0.5, 0.2378], ["Pd", "1a", 0, 0, 0], ["Pd", "1b", 0.5, 0.5, 0], ["Pd", "2g", 0, 0.5, 0.649], ["In", "1c", 0.5, 0.5, 0.5], ["Ge", "1d", 0, 0, 0.5], ["Ge", "2g", 0, 0.5, 0.872]], "relaxed_in": "r²SCAN", "before_relaxation": {"source": "a calculated one from the Alexandria database", "space_group": "P-4m2", "cell": {"a": 4.261, "c": 10.716}, "sites": [["Y", "2g", 0, 0.5, 0.2384], ["Pd", "1a", 0, 0, 0], ["Pd", "1b", 0.5, 0.5, 0], ["Pd", "2g", 0, 0.5, 0.6492], ["In", "1c", 0.5, 0.5, 0.5], ["Ge", "1d", 0, 0, 0.5], ["Ge", "2g", 0, 0.5, 0.8743]]}}, "notes_on_the_results": {"notes": ["The formation energy is relative to hcp Y (ferromagnetic in r²SCAN, unlike the real metal; the moments lower that metal by about 40 meV per Y atom), fcc Pd (ferromagnetic in r²SCAN, unlike the real metal; the moments lower that metal by about 10 meV per Pd atom), tetragonal In and diamond Ge.", "No lower state came from starting with parallel or opposed spins."]}, "run_times": {"relaxation_and_ground_state": ["The learned potential PET-MAD, first guess at the structure, which DFT may not use (10 atoms): 16 s on 4 vCPUs (AMD EPYC).", "r²SCAN single point, 9 runs (10 atoms): from 16 s (196 k-points, light settings) to 36 s (432 k-points) on 4 vCPUs (Intel Xeon), summing to 4.0 min.", "r²SCAN single point, 3 runs (20 atoms, spin-polarised, light settings): from 32 s (108 k-points) to 61 s (128 k-points) on 16 vCPUs (Intel Xeon), summing to 2.1 min.", "r²SCAN relaxation (10 atoms, 196 k-points, 5 steps): 39 s on 4 vCPUs (Intel Xeon).", "r²SCAN single point with band energies (10 atoms, 256 k-points, bands at 115 k-points): 18 s on 16 vCPUs (Intel Xeon).", "Together these used 58 vCPU-minutes."]}}